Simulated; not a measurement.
{"formula": "BaCuTiS3", "space_group": "Cmcm", "property": "infrared spectrum", "method": {"name": "r²SCAN, from the harmonic vibrations at Γ and the Born charges, with those charges from Berry phases, and with the electronic permittivity in HSE06", "program": "dft", "known_error": "In our tests of r²SCAN on 200 measured infrared and Raman lines of 41 crystals, half of the frequencies were within 1.6% and nine in ten within 7%, soft ones worst, but no intensity was compared with a measurement; none of those tests was on a magnet."}, "notes": ["In our tests HSE06's electronic permittivity was 5% below the measured one in MnO, and 7 to 25% below PBEsol+U's in four oxides.", "By symmetry, the optical modes are 5Ag + 4B1g + B2g + 5B3g, seen in Raman spectra alone; 6B1u + 6B2u + 4B3u, seen in infrared spectra alone; and 2Au, seen in neither.", "Only a few kinds of bond are examined in naming a mode's motion, so it may also stretch others.", "The lines are at their harmonic, transverse frequencies. Stability away from Γ wasn't calculated. Intensities are areas, averaged over directions and for a mole of the formula as it's written. A relative one has the largest as 100, and is null where symmetry forbids the line. Brackets give the direction of the field that is absorbed. Only the main shares of the kinetic energy are given.", "The remaining notes are on the crystal's structure and ground state.", "r²SCAN can choose the wrong magnetic order, or give one to a crystal that really has none."], "caution": "The crystal's structure or ground state is in some doubt; see the notes after the results.", "values": {"infrared_active_lines": 16, "strongest_line_cm-1": 214, "its_intensity_km_per_mol": 1195, "total_intensity_km_per_mol": 3028, "highest_polar_longitudinal_frequency_cm-1": 346, "lines": [{"frequency_cm-1": 67, "symmetry": "B1g", "relative_intensity": null, "raman_active": true, "kinetic_energy": "Ba 70%, Cu 23%"}, {"frequency_cm-1": 73, "symmetry": "Ag", "relative_intensity": null, "raman_active": true, "kinetic_energy": "Ba 70%, Cu 21%"}, {"frequency_cm-1": 77, "symmetry": "B1u (∥ c)", "relative_intensity": 0, "raman_active": false, "kinetic_energy": "Ba 50%, Ti 17%, S 17%"}, {"frequency_cm-1": 89, "symmetry": "B3g", "relative_intensity": null, "raman_active": true, "kinetic_energy": "Ba 97%"}, {"frequency_cm-1": 96, "symmetry": "B3u (∥ a)", "relative_intensity": 3, "raman_active": false, "kinetic_energy": "Cu 67%, Ba 22%"}, {"frequency_cm-1": 98, "symmetry": "B1g", "relative_intensity": null, "raman_active": true, "kinetic_energy": "Cu 65%, Ba 27%"}, {"frequency_cm-1": 105, "symmetry": "B3u (∥ a)", "relative_intensity": 0, "raman_active": false, "kinetic_energy": "Ti 44%, Ba 36%, S 18%"}, {"frequency_cm-1": 105, "symmetry": "Au", "relative_intensity": null, "raman_active": false, "kinetic_energy": "Ti 62%, S 38%"}, {"frequency_cm-1": 116, "symmetry": "B3g", "relative_intensity": null, "raman_active": true, "kinetic_energy": "Cu 81%, S 18%"}, {"frequency_cm-1": 118, "symmetry": "Ag", "relative_intensity": null, "raman_active": true, "kinetic_energy": "Cu 57%, Ba 29%"}, {"frequency_cm-1": 124, "symmetry": "B2u (∥ b)", "relative_intensity": 15, "raman_active": false, "kinetic_energy": "Ba 54%, Cu 32%"}, {"frequency_cm-1": 124, "symmetry": "B1u (∥ c)", "relative_intensity": 12, "raman_active": false, "kinetic_energy": "Ti 48%, Cu 31%, S 20%"}, {"frequency_cm-1": 137, "symmetry": "B1u (∥ c)", "relative_intensity": 13, "raman_active": false, "kinetic_energy": "Ti 45%, S 37%"}, {"frequency_cm-1": 144, "symmetry": "B2u (∥ b)", "relative_intensity": 3, "raman_active": false, "kinetic_energy": "Ti 35%, Cu 35%, S 24%"}, {"frequency_cm-1": 203, "symmetry": "B2g", "relative_intensity": null, "raman_active": true, "kinetic_energy": "S 100%"}, {"frequency_cm-1": 204, "symmetry": "B1g", "relative_intensity": null, "raman_active": true, "kinetic_energy": "S 97%"}, {"frequency_cm-1": 209, "symmetry": "B2u (∥ b)", "relative_intensity": 0, "raman_active": false, "kinetic_energy": "Ti 72%, S 25%"}, {"frequency_cm-1": 212, "symmetry": "Au", "relative_intensity": null, "raman_active": false, "kinetic_energy": "S 62%, Ti 38%"}, {"frequency_cm-1": 213, "symmetry": "B3u (∥ a)", "relative_intensity": 78, "raman_active": false, "kinetic_energy": "S 59%, Ti 39%"}, {"frequency_cm-1": 214, "symmetry": "B1u (∥ c)", "relative_intensity": 100, "raman_active": false, "kinetic_energy": "S 66%, Ti 23%"}, {"frequency_cm-1": 230, "symmetry": "B3g", "relative_intensity": null, "raman_active": true, "kinetic_energy": "S 99%"}, {"frequency_cm-1": 235, "symmetry": "B1u (∥ c)", "relative_intensity": 0, "raman_active": false, "kinetic_energy": "Ti 53%, S 47%"}, {"frequency_cm-1": 251, "symmetry": "B2u (∥ b)", "relative_intensity": 22, "raman_active": false, "kinetic_energy": "Ti 49%, S 47%"}, {"frequency_cm-1": 252, "symmetry": "Ag", "relative_intensity": null, "raman_active": true, "kinetic_energy": "S 80%, Cu 20%", "motion": "stretches Cu–S"}, {"frequency_cm-1": 268, "symmetry": "Ag", "relative_intensity": null, "raman_active": true, "kinetic_energy": "S 98%"}, {"frequency_cm-1": 285, "symmetry": "B1g", "relative_intensity": null, "raman_active": true, "kinetic_energy": "S 88%", "motion": "stretches Cu–S"}, {"frequency_cm-1": 286, "symmetry": "B2u (∥ b)", "relative_intensity": 3, "raman_active": false, "kinetic_energy": "S 86%"}, {"frequency_cm-1": 290, "symmetry": "B3u (∥ a)", "relative_intensity": 2, "raman_active": false, "kinetic_energy": "S 88%", "motion": "stretches Cu–S"}, {"frequency_cm-1": 291, "symmetry": "B3g", "relative_intensity": null, "raman_active": true, "kinetic_energy": "S 89%", "motion": "stretches Cu–S"}, {"frequency_cm-1": 305, "symmetry": "B1u (∥ c)", "relative_intensity": 0, "raman_active": false, "kinetic_energy": "S 85%", "motion": "stretches Cu–S"}, {"frequency_cm-1": 309, "symmetry": "B3g", "relative_intensity": null, "raman_active": true, "kinetic_energy": "S 94%"}, {"frequency_cm-1": 320, "symmetry": "Ag", "relative_intensity": null, "raman_active": true, "kinetic_energy": "S 99%", "motion": "stretches Cu–S"}, {"frequency_cm-1": 322, "symmetry": "B2u (∥ b)", "relative_intensity": 0, "raman_active": false, "kinetic_energy": "S 76%, Ti 19%", "motion": "stretches Cu–S"}]}, "structure": {"cell": {"a": 3.868, "b": 13.357, "c": 9.533}, "sites": [["Ba", "4c", 0, 0.251, 0.25], ["Cu", "4c", 0, 0.5306, 0.25], ["Ti", "4a", 0, 0, 0], ["S", "4c", 0, 0.9366, 0.25], ["S", "8f", 0, 0.3767, 0.5497]], "relaxed_in": "r²SCAN", "starting_structure": "a calculated one from the Alexandria database"}, "ground_state": {"method": "r²SCAN", "program": "dft", "energy_above_hull_meV_per_atom": 44, "magnetic_order": "ferromagnetic", "kind_of_order_is_decided_in_this_method": false}, "notes_on_the_results": {"notes": ["The Born charges, as means over directions and each element's atoms, are 3.04 for Ba, 0.01 for Cu, 4.00 for Ti and −2.35 for S. A line's dipole needn't follow from the mean Born charges, since their principal values run from 2.51 to 3.97 for Ba, from 1.69 to 5.80 for Ti and from −4.08 to −1.49 for S.", "The remaining notes are on the crystal's structure and ground state.", "The magnetic order is undecided, since the lowest states are too close to rank with confidence.", "Without a U, the gap in r²SCAN of a compound with moments on an open d shell can be several times too narrow."]}, "run_times": {"this_property": ["r²SCAN finite-difference Γ-point phonons with their ground state (12 atoms, 160 k-points, spin-polarised): 5.8 min on 16 vCPUs (Intel Xeon).", "r²SCAN single point with Berry-phase polarisation, 16 runs (12 atoms, 400 k-points, spin-polarised): 26 s to 2.4 min each on 16 vCPUs, summing to 18 min.", "HSE06 single point (12 atoms, 48 k-points, spin-polarised): 66 s on 16 vCPUs (Intel Xeon).", "HSE06 DFPT permittivity and Born charges with their ground state (12 atoms, 48 k-points, further k-points of its own for the field's response, spin-polarised): 10 min on 32 vCPUs (Intel Xeon).", "Together these used 12 vCPU-hours."]}}